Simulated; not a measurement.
{"what": "Modifying a surface, as before an etch: added H, on bare bixbyite In₂O₃(111)", "coverage": "18 H atoms in the cell, which is 10.1 per nm², or 18 for each (1×1) cell of the unreconstructed face", "series": "The coverage changes, through 4, 8, 12, 18, 24 and 36 in the cell.", "method": "Plane-wave PAW DFT in our DFT code, with a smooth cutoff centred on 570 eV, a Γ-centred 2×2 mesh, a dipole correction, and Gaussian smearing of 0.02 eV, extrapolated to zero. Slabs and gases were relaxed in r²SCAN+rVV10. RPBE, rev-vdW-DF2 and HSE06 are single points on the r²SCAN+rVV10 structures and lattice, and of those only rev-vdW-DF2 has dispersion. The cell keeps the untreated lattice, so a modified layer can be strained. Energies have no zero-point, thermal or spin–orbit terms, and none is a barrier. Each slab's energy had a search for lower electronic states, spin-polarised ones included (a lighter one in HSE06). Each gas is the lowest of a few shapes, in each functional's own lowest spin, which needn't be the measured ground state.", "starting_surface": "In₄₈O₇₂, over 177.7 Å². The slab was cut from the bulk crystal, with 3 trilayers, of which the lowest is held. Its back is bare and relaxed.", "search": "Basin hopping with short anneals, on the learned potentials PET-MAD-XS and PET-MAD-S (1.6), which have no spin, tried 14,869 structures, with the added atoms on the surface, in its bonds and beneath it. From the lowest, 400 more were tried on another learned potential. The lowest structures at a neighbouring coverage (after a further search) were also tried here, first on a learned potential. The structure shown was missed by this coverage's own search, and found by a further search from a neighbouring coverage's lowest. The surface's own atoms could move, but none was added or lost. A structure didn't count if a molecule had come off (but for a hydride that hydrogen bonds hold), if two like added atoms had bonded, if one lay among the held atoms, or if it stood over 6 Å above the starting top. DFT calculated 24 of them and relaxed 14, with PET-MAD-S choosing the optimiser's steps. The lowest in this cell needn't be the real surface's form, nor one that it can reach.", "known_errors": "This surface's values haven't been checked against measurements. On elemental metals, r²SCAN+rVV10 overbound 14 measured adatoms by a mean 12% of their bonds (0.41 eV), and RPBE erred by 5%. Against nine measured enthalpies of reactions among main-group gases, the bare electronic energies were off by a mean 2% (0.16 eV) in r²SCAN+rVV10, 8% in RPBE, 5% in rev-vdW-DF2 and 2% in HSE06. Against four of tungsten's fluorides, which also lack spin–orbit coupling, r²SCAN+rVV10 overbound by a mean 7% (0.9 eV). Removal energies haven't been checked against measurements, and aren't etch rates. They can jump by several eV between coverages, with how well the hole heals. Of about 1,600 whose remaining atoms another calculation also reached, a fifth were over 10% lower with the rest in its lowest known form. RPBE's removal energies can be far below the others'. In one test each on Si, TiN and HfO₂, relaxing the slabs in RPBE at its own volume raised them by 1, 5 and 19% (up to 0.65 eV), which closed under a fifth of that difference. A second search, twice as hard and from another seed, ended over 0.05 eV a cell above or below the first in 3 of 78 plain overlayers, and in 33 of 76 rebuilt layers. Those 33 differed by a median 3% of the mean reaction energy (0.04 eV), and four by over 10%. On the same structures and one k-point, VASP differed from our DFT code by a mean 0.7% in both 173 reaction energies (0.01 eV) and 100 removal energies (0.03 eV). Lower structures can still have been missed. A rebuilt layer's shift of levels depends on the structure that its search ended in, which all the methods share. In 76 such layers a second search moved it by a mean 22% (0.24 eV) in r²SCAN+rVV10, and by up to 2 eV, with a change of sign. It moved 78 plain overlayers' shifts by a mean 4%, and seven of those by 0.05 to 0.5 eV.", "doubts": ["Some of these results are doubtful; see the notes after them."], "lowest_structure_in_r²SCAN+rVV10": "Back bonds broken in the cell: 23. Added atoms that lie beneath a neighbour, other than H on N, O or a halogen: 0. Atoms other than H, N, O, S and halogens that lie over 1.2 Å from the starting places that they best match: 2 In (up to 7.6 Å; 2 lifted by over 1.5 Å, and at most 2.4). New bonds among the surface's own atoms: 2 In–O and 6 In–In. Formed, and still on the surface: 2 H₂O (1 bonded to an atom of the surface).", "reaction_energies_eV (negative is downhill)": [{"reaction": "1/2 H₂(g) → H(surface)", "mean_from_the_starting_surface": {"r²SCAN+rVV10": -0.25, "RPBE": -0.26, "rev-vdW-DF2": -0.31, "HSE06": -0.35}, "methods_on_its_sign": "they agree", "mean_from_12_to_18_in_the_cell": {"r²SCAN+rVV10": -0.06, "RPBE": -0.16, "rev-vdW-DF2": -0.18, "HSE06": -0.23}}, {"reaction": "H(g) → H(surface)", "mean_from_the_starting_surface": {"r²SCAN+rVV10": -2.58, "RPBE": -2.55, "rev-vdW-DF2": -2.74, "HSE06": -2.61}, "methods_on_its_sign": "they agree"}], "taking_off_an_atom": {"about": "The energy to take one atom of the surface into the gas, alone or with ligands from within 5 Å. PET-MAD-S ranked up to 12 unlike atoms that have enough within that reach, mostly with only their own and the nearest others, and DFT relaxed what the easiest of those left behind. That had no further search, so each value is an upper bound on its reaction's energy in this cell. A lone atom was taken from a modified site. Bonds and moves are net changes, since a like atom can drop into the hole. Only these products were tried.", "from_this_surface": [{"leaves_as": "H₂O(g)", "its_unpaired_electrons_in_r²SCAN+rVV10": 0, "energy_eV": {"r²SCAN+rVV10": 0.68, "RPBE": -0.15, "rev-vdW-DF2": 0.32, "HSE06": 0.33}, "methods_on_the_sign": "they disagree, though the two with dispersion agree", "bonds_cut": {"O–H": 1, "In–H": 1}, "net_bonds_gained_by_the_rest": {"O–H": 1, "In–O": -2}, "its_ligands": "It had 2 of its 2 ligands, but by the net change it left 1 of those behind, and took 1 from other atoms.", "atoms_tried": 12, "largest_move_of_the_rest_Å": 1.38, "doubts": ["Some of these results are doubtful; see the notes after them."], "notes_on_the_results": {"doubts": ["It has little or no gap in r²SCAN+rVV10, and the mesh was chosen for a slab with one.", "In r²SCAN+rVV10, aligned at the held atoms, its highest filled level lies at +0.8 eV from the starting surface's lowest empty one, so electrons have probably gone into the conduction band. The step to the next level is then no true gap, and the energy may depend more than usual on the cell, the mesh and the functional."]}}]}, "the_modified_layer": {"about": "All in r²SCAN+rVV10, as means over each group. For the surface's own atoms, two numbers are the values before and after the modification. Bonds are judged by distance. A back bond joins two of the starting surface's atoms, other than H and terminal groups, and counts as broken once it's 25% longer or another atom has gone into it. ICOHP (more negative for a stronger covalent bond, and not a bond energy) and the bond order ICOBI come from our DFT code's own, still provisional projection, and compare only between bonds of the same elements. Bader's charges are left out where their basins are in doubt. Löwdin's depend on the projection, and show only trends.", "added_atoms": [{"atoms": "17 H, bonded to 1 O", "height_over_those_Å": 0.58, "Bader_charge_e": 0.6, "Löwdin_charge_e": 0.39, "H–O": {"length_Å": 0.98, "range_Å": [0.96, 1.06], "ICOHP_eV": -9.2, "ICOBI": 0.76}}, {"atoms": "1 H, bonded to 1 In", "height_over_those_Å": 0.95, "Bader_charge_e": -0.41, "Löwdin_charge_e": -0.16, "H–In": {"length_Å": 1.746, "ICOHP_eV": -4.59, "ICOBI": 0.72}}], "lowest_and_highest_added_atom_over_the_starting_top_Å": [-2.49, 2.22], "mean_distance_to_the_nearest_like_added_atom_Å": {"H": 2.2}, "the_surface's_atoms": [{"atoms": "1 In, bonded to 1 H of the added atoms", "rise_Å": 0.06, "Bader_charge_e": [1.91, 1.68], "change_of_Löwdin_charge_e": -0.23, "back_bonds_an_atom": {"before": 5.0, "kept": 4.0, "broken": 1.0}, "kept_back_bonds": {"to": "O", "length_Å": [2.167, 2.193], "ICOHP_eV": [-3.76, -3.47], "ICOBI": [0.473, 0.44]}}, {"atoms": "13 O, bonded to 1 H of the added atoms", "rise_Å": 0.18, "Bader_charge_e": [-1.26, -1.28], "change_of_Löwdin_charge_e": 0.04, "back_bonds_an_atom": {"before": 3.4, "kept": 2.2, "broken": 1.2, "new": {"In": 0.1}}, "kept_back_bonds": {"to": "In", "length_Å": [2.184, 2.238], "ICOHP_eV": [-3.72, -3.09], "ICOBI": [0.468, 0.361]}}, {"atoms": "2 lifted O, bonded to 2 H of the added atoms", "rise_Å": 2.08, "Bader_charge_e": [-1.27, -1.24], "change_of_Löwdin_charge_e": 0.08, "back_bonds_an_atom": {"before": 3.5, "kept": 0.0, "broken": 3.5, "new": {"In": 0.5}}}], "broken_back_bonds_in_the_cell": 23, "held_by_hydrogen_bonds_alone": {"H₂O": 1}}, "levels_eV": {"about": "The edges are the highest filled and lowest empty levels on the mesh, from the vacuum over the top face. The whole slab's are often states of its untreated back, so the upper half's take only levels with a third or more of their weight above about the starting slab's middle, and can jump by 1 eV or more as a level crosses that share. They are a thin slab's, which may be surface states, and aren't the bulk's ionisation energy or electron affinity.", "edges": {"r²SCAN+rVV10": {"before": {"whole_slab": [-6.5, -5.09], "upper_half": [-6.5, -5.09]}, "after": "little or no gap, with the Fermi level at -3.26"}, "HSE06": {"before": {"whole_slab": [-7.18, -4.8], "upper_half": [-7.18, -4.8]}, "after": "little or no gap, with the Fermi level at -3.05"}}, "rise_of_the_vacuum_level_over_the_held_atoms'_potential": {"r²SCAN+rVV10": -1.07, "RPBE": -1.06, "rev-vdW-DF2": -1.24, "HSE06": -1.05}}, "other_structures": {"others_that_r²SCAN+rVV10_relaxed_to_within_0.01_to_0.2_eV_a_cell": 3, "some_with_other_sites_or_bonds (which needn't be the next lowest)": [{"r²SCAN+rVV10_energy_above_this_one_eV_a_cell": 0.09, "added_atoms": "17 H bonded to 1 O; 1 H bonded to 1 In. Broken bonds of the surface's own: 24. New ones: 9."}, {"r²SCAN+rVV10_energy_above_this_one_eV_a_cell": 0.19, "added_atoms": "17 H bonded to 1 O; 1 H bonded to 1 In. Broken bonds of the surface's own: 23. New ones: 9."}, {"r²SCAN+rVV10_energy_above_this_one_eV_a_cell": 0.29, "added_atoms": "18 H bonded to 1 O. Broken bonds of the surface's own: 23. New ones: 9."}]}, "structure": {"about": "Relaxed in r²SCAN+rVV10, in Cartesian Å, and without its 40 deepest atoms.", "cell": [[14.324, 0.0, 0.0], [-7.162, 12.405, 0.0], [0.0, 0.0, 27.0]], "added": ["H 7.36 0.12 12.16", "H -3.02 7.01 11.49", "H 8.15 8.61 11.44", "H 3.04 11.16 11.34", "H 9.87 7.72 11.10", "H 1.14 12.03 11.00", "H 0.05 1.86 10.98", "H -5.31 11.41 10.94", "H 5.66 11.08 10.81", "H 9.13 4.94 10.54", "H 7.20 1.46 10.30", "H 5.52 4.48 10.11", "H -1.25 12.20 9.90", "H -0.21 11.01 8.74", "H -2.69 8.60 8.52", "H 1.44 12.26 8.33", "H -0.71 12.40 7.54", "H -1.59 9.61 7.46"], "others": ["O 7.39 0.00 11.21", "In 5.32 7.61 11.12", "In 1.68 7.34 11.05", "O 9.00 8.86 11.04", "O -3.85 6.86 11.02", "O 2.58 11.48 10.55", "O 5.68 11.94 10.37", "O 0.14 1.98 10.02", "O -5.37 11.54 9.99", "O 7.17 2.28 9.76", "O 10.94 2.22 9.65", "O 3.65 1.73 9.61", "O 9.04 4.86 9.58", "O -1.88 5.02 9.38", "In 11.08 0.12 9.20", "In 5.18 3.06 9.15", "In 7.20 6.40 9.14", "In 2.11 9.45 9.05", "In 9.05 2.73 9.03", "In 8.84 9.45 9.02", "O -1.56 11.95 9.02", "In 3.51 6.25 8.93", "In -7.12 12.37 8.91", "In -3.56 6.17 8.91", "In -0.01 5.95 8.90", "In 1.91 2.70 8.88", "In -1.62 3.03 8.73", "In 5.36 9.26 8.66", "In -3.61 12.24 8.65", "O -2.21 7.76 8.39", "O 9.01 7.45 8.35", "O 3.30 4.19 8.30", "O 0.64 10.76 8.29", "O 9.20 0.64 8.15", "O 3.76 10.66 8.15", "O 0.35 3.86 8.12", "O -3.80 10.17 8.10", "O 7.18 10.38 8.03", "O 12.73 0.94 7.96", "O 1.66 0.85 7.86", "O 5.55 3.06 7.07", "O 7.04 5.99 7.05", "O 8.87 3.22 7.02", "O 3.76 6.47 6.78", "O 10.80 5.84 6.77", "O -0.23 6.31 6.70", "O 1.93 9.00 6.65", "O 6.78 0.09 6.60", "O -1.94 3.39 6.58", "O 5.21 9.00 6.50", "O -3.25 12.39 6.49", "O -1.51 9.55 6.49", "In 3.78 4.30 6.20", "In 8.96 6.94 6.20", "In -2.03 7.35 6.15", "In 0.40 10.43 6.11", "In 8.72 1.17 6.09", "In 1.76 6.98 6.08", "In 7.15 4.12 6.00", "In 3.58 10.33 5.99", "In 0.00 4.17 5.98", "In -3.60 10.31 5.97", "In 12.58 1.34 5.82", "In 6.88 10.18 5.80", "In 2.04 0.83 5.74", "In 5.59 7.07 5.73", "In 10.53 4.00 5.73", "In 5.32 1.35 5.69", "O 5.31 11.66 5.51", "O -5.61 11.13 5.50", "O 0.30 2.00 5.50", "O -3.88 8.27 5.43", "O 1.92 4.91 5.40", "O 2.00 11.65 5.37", "O 7.49 8.16 5.25", "O 3.46 2.42 5.25", "O 10.54 1.83 5.24", "O 5.42 5.02 4.98", "O 8.78 5.14 4.98", "O 7.22 2.22 4.96"]}, "notes_on_the_results": {"doubts": ["It has little or no gap in r²SCAN+rVV10, and the mesh was chosen for a slab with one.", "In r²SCAN+rVV10, aligned at the held atoms, its highest filled level lies at +0.7 eV from the starting surface's lowest empty one, so electrons have probably gone into the conduction band. The step to the next level is then no true gap, and the energy may depend more than usual on the cell, the mesh and the functional.", "In HSE06 the program warned of: gap may close."]}, "run_times": ["r²SCAN+rVV10 relaxation of the starting surface in our DFT code, with other functionals' single points (120 atoms): 1,735 s on 16 vCPUs (Intel Xeon).", "r²SCAN+rVV10 relaxations of a gas in our DFT code, with other functionals' single points, 3 runs (1 to 3 atoms): 29 to 800 s each on 8 vCPUs (AMD EPYC).", "relaxations with the treatment undone, on the learned potential PET-MAD-S (1.6): 45 s on 16 vCPUs (AMD EPYC 9755).", "HSE06 single points in our DFT code, from r²SCAN+rVV10's states (120 atoms): 53 s on one H200.", "basin hopping on the learned potentials PET-MAD-XS and PET-MAD-S (1.6), 6 runs (138 atoms): 4,040 to 9,219 s each on 16 vCPUs (AMD EPYC, Intel Xeon).", "random changes to structures, with no calculation, 2 runs: 8 to 9 s each on 4 vCPUs (Intel Xeon).", "relaxations with a learned potential, and not DFT, 5 runs (138 atoms): 2 to 33 s each on one shared H100.", "r²SCAN+rVV10 relaxations of a coverage's candidates in our DFT code, with other functionals' single points, 2 runs (138 atoms): 4,931 to 5,281 s each on 16 vCPUs (AMD EPYC, Intel Xeon 6975P-C).", "r²SCAN+rVV10 relaxations of the surfaces that products leave behind, in our DFT code, with other functionals' single points (135 atoms): 4,006 s on 16 vCPUs (Intel Xeon 6975P-C).", "HSE06 single points in our DFT code, from r²SCAN+rVV10's states (135 atoms): 134 s on one H100."]}